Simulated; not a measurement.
{"material": "HfSi₂ on InGaP₂(001)", "family": "semiconductors under one contact", "design": {"semiconductor": "InGaP2", "face": "(001)", "contact": "HfSi2"}, "name": "HfSi₂ on InGaP₂(001)", "semiconductor": "InGaP2", "semiconductor_face": "(001)", "contact": "HfSi2", "contact_structure": "C49", "contact_space_group": "Cmcm", "spin": "none, so any magnetic order is left out", "terminating_element": null, "segregated_element": null, "method": "Periodic cells of alternating semiconductor and contact, each with two interfaces and its own orientation of the contact, which takes the strain. The learned potential PET-MAD chose each cell's endings and arrangement. Our DFT code then relaxed all but the semiconductor's middle in r²SCAN (PAW, 480 eV). A barrier joins r²SCAN's Fermi level to the bulk's HSE06 band edges through the electrostatic potential in that middle, with spin–orbit coupling in the valence edge. It and the interface energy are means of the cell's two interfaces. The interface energy is against the bulk semiconductor and the strained contact, whose strain energy is the learned potential's, at the chemical potentials given, which are in the middle of any range that is left free, and against the pure element for any added atoms. That with no reservoir has each cell at the potentials that favour it least, of those that the two crystals allow with the difference between the two mixed elements held as given. A relaxation has settled once its forces are under 0.12 eV/Å and the next step promises under 0.03 eV, or once they are under 0.35 eV/Å and two steps have gained under 0.03 eV.", "check_against_measurements": {"summary": "The calculated electron barriers were compared with 84 published values, for cleanly laid metals and a few silicides on 16 semiconductors, and their difference between two semiconductors under one contact was 0.42 eV off (root mean square), or 0.38 eV without two partly finished cases. Diamond, SiC, GaN and ZnO were then set aside, as their barriers had been 0.6 to 1.2 eV off in separate checks of changing the contact, and on the other eleven it was 0.30 eV off, against 0.58 eV for predicting none, with barriers that were 0.16 eV too low on average, and nearly 0.4 eV on ZnS, ZnTe and CdTe. The difference between two contacts on one III–V crystal was worse than predicting none, and so was that between two nitrides or other such compounds on Si or Ge. On Ge, counting a later comparison, six of the seven contacts that were calculated under 0.35 eV measure 0.49 to 0.60. The ordered alloys, InAs, GaSb, AlSb, AlP, BP, BAs, BeTe, CdSe, the polar faces of CdS, compound contacts on any of these but Si and Ge, hole barriers, interface energies and the effect of changing the face are unchecked.", "properties": {"electron barrier": {"bar": "missed, with an error in a change of 0.42 eV, against a bar of 0.40 and 1.50 for predicting no change, once two partly finished cases are counted", "least_change_taken_as_resolved": "0.45 eV"}}, "failed": {"a barrier's change between two contacts on one III–V crystal": "an error in a change of 0.22 eV, against a bar of 0.40 and 0.17 for predicting no change", "a barrier's change between two nitrides or other such compounds on Si or Ge": "an error in a change of 0.36 eV, against a bar of 0.40 and 0.26 for predicting no change"}}, "notes": ["every interface is clean and at 0 K; the search lets the outer 3 to 4 Å of each crystal mix, which for a reactive metal can take up most or all of the contact, as that may be only 11 Å thick", "the search is short and can miss the lowest arrangement, and the barriers have no image lowering or band bending", "the k-mesh is shifted to leave out the zone's centre, so states at a band's very edge aren't sampled; a negative barrier means that the Fermi level lies in the band, and its size is rough", "VASP supplied the band edges' small steps from the k-mesh to the true extrema, and the spin–orbit shift", "the two mixed elements' chemical potentials differ as the energies of formation of InP and GaP do, or as nearly as the contact allows", "InGaP₂ is an ordered crystal, which stands for the alloy with equal parts"], "caution": "Some of these results are doubtful; see the notes after them.", "electron_barrier_eV": 0.88, "hole_barrier_eV": 0.86, "hse06_band_gap_eV": 1.73, "interface_energy_J_per_m2": -0.47, "interface_energy_with_no_reservoir_J_per_m2": 0.32, "values_are": "means over the cells", "cells_without_a_result": 0, "barrier_standard_error_eV": 0.14, "barrier_standard_error_is": "from the 0.14 eV by which such a contact's cells usually scatter", "chemical_potentials_against_the_elements_eV": {"In": -0.35, "Ga": -0.64, "P": -0.35, "Hf": -0.84, "Si": -0.42}, "cells": [{"contact_face": "(010)", "contact_strains_percent": [-1.7, -2.1], "area_angstrom2": 64.1, "formula": "Ga16Hf20In16P38Si30", "electron_barrier_eV": 0.88, "hole_barrier_eV": 0.86, "interface_energy_J_per_m2": -0.47, "k_mesh": [4, 4, 1], "largest_force_eV_per_angstrom": 0.041, "relaxation_settled": true, "thickest_mixed_layer_angstrom": 0.0, "contact_atoms": 50, "contact_atoms_over_3.6_angstrom_from_the_semiconductors": 20, "structure_from_the_learned_potential": {"lattice_angstrom": [[8.004, 0.0, 0.0], [0.0, 8.004, 0.0], [3.182, -2.428, 37.51]], "species": ["Si", "Si", "Si", "Si", "Si", "Si", "Si", "Si", "Si", "Si", "Hf", "Hf", "Hf", "Hf", "Hf", "P", "P", "P", "P", "P", "In", "In", "In", "In", "P", "P", "P", "P", "Ga", "Ga", "Ga", "Ga", "P", "P", "P", "P", "In", "In", "In", "In", "P", "P", "P", "P", "Ga", "Ga", "Ga", "Ga", "P", "P", "P", "P", "In", "In", "In", "In", "P", "P", "P", "P", "Ga", "Ga", "Ga", "Ga", "P", "P", "P", "P", "In", "In", "In", "In", "P", "P", "P", "P", "Ga", "Ga", "Ga", "Ga", "P", "P", "P", "P", "P", "Hf", "Hf", "Hf", "Hf", "Hf", "Si", "Si", "Si", "Si", "Si", "Si", "Si", "Si", "Si", "Si", "Hf", "Hf", "Hf", "Hf", "Hf", "Si", "Si", "Si", "Si", "Si", "Si", "Si", "Si", "Si", "Si", "Hf", "Hf", "Hf", "Hf", "Hf"], "cartesian_positions_angstrom": [[6.023, 8.011, -15.078], [2.021, 4.011, -15.066], [0.426, 7.22, -15.065], [3.616, 0.8, -15.064], [5.228, 5.605, -15.065], [6.817, 2.416, -15.064], [7.626, 4.808, -15.058], [4.42, 3.21, -15.057], [1.214, 1.606, -15.055], [2.828, 6.412, -15.056], [6.84, 6.423, -12.945], [5.208, 1.59, -12.94], [3.626, 4.815, -12.926], [0.42, 3.197, -12.924], [2.022, 8.007, -12.868], [1.243, 5.58, -12.051], [2.8, 2.434, -12.051], [7.55, 0.808, -12.041], [4.501, 7.202, -12.033], [6.024, 4.008, -11.838], [6.166, 2.023, -9.956], [5.843, 5.984, -9.951], [1.89, 6.567, -9.788], [2.119, 1.456, -9.793], [7.872, 6.077, -8.344], [4.137, 1.939, -8.341], [0.1, 2.072, -8.339], [3.904, 5.943, -8.336], [-0.042, 0.055, -7.016], [0.005, 4.066, -7.037], [4.049, 7.961, -7.015], [4.0, 3.948, -7.035], [6.006, 0.0, -5.684], [6.006, 4.002, -5.724], [2.004, 8.004, -5.74], [2.003, 4.002, -5.724], [6.003, 6.003, -4.164], [6.003, 2.001, -4.164], [2.001, 6.003, -4.164], [2.001, 2.001, -4.164], [8.004, 6.003, -2.616], [0.0, 2.001, -2.616], [4.002, 6.003, -2.616], [4.002, 2.001, -2.616], [0.0, 0.0, -1.308], [0.0, 4.002, -1.308], [4.002, 8.004, -1.308], [4.002, 4.002, -1.308], [6.003, 0.0, 0.0], [6.003, 4.002, 0.0], [2.001, 8.004, 0.0], [2.001, 4.002, 0.0], [6.003, 6.003, 1.549], [6.003, 2.001, 1.549], [2.001, 6.003, 1.549], [2.001, 2.001, 1.549], [8.004, 6.003, 3.098], [0.0, 2.001, 3.098], [4.002, 6.003, 3.098], [4.002, 2.001, 3.098], [0.0, 0.0, 4.406], [0.0, 4.002, 4.406], [4.002, 8.004, 4.406], [4.002, 4.002, 4.406], [6.004, -0.006, 5.717], [6.004, 3.996, 5.746], [2.001, 7.999, 5.738], [2.001, 3.996, 5.654], [1.871, 5.938, 7.237], [2.127, 2.055, 7.24], [5.837, 6.016, 7.296], [6.164, 1.976, 7.301], [7.869, 6.282, 8.8], [4.132, 1.701, 8.804], [3.816, 5.694, 8.856], [0.185, 2.288, 8.862], [0.69, 0.241, 10.012], [3.322, 7.733, 10.011], [7.918, 4.384, 10.166], [4.087, 3.599, 10.17], [6.001, 3.982, 11.746], [1.181, 5.467, 12.032], [2.824, 2.494, 12.035], [7.599, 0.735, 12.057], [4.407, 7.226, 12.06], [2.0, 7.984, 12.87], [6.802, 6.375, 12.92], [5.203, 1.588, 12.922], [3.585, 4.812, 12.954], [0.418, 3.147, 12.956], [7.595, 4.772, 15.054], [4.412, 3.192, 15.055], [6.003, 7.984, 15.056], [5.204, 5.585, 15.062], [6.8, 2.376, 15.062], [3.603, 0.79, 15.059], [0.396, 7.171, 15.059], [2.788, 6.392, 15.064], [1.214, 1.572, 15.064], [2.0, 3.981, 15.087], [6.004, 3.979, 17.195], [1.198, 5.582, 17.194], [7.607, 0.774, 17.185], [4.401, 7.186, 17.185], [2.807, 2.378, 17.193], [6.801, 6.383, 17.974], [2.002, 7.982, 17.979], [0.402, 3.176, 17.973], [5.206, 1.577, 17.976], [3.602, 4.783, 17.972], [5.201, 5.586, 19.534], [0.397, 7.185, 19.537], [6.805, 2.381, 19.536], [3.604, 0.784, 19.537], [2.002, 3.984, 19.533], [6.002, 7.984, 20.327], [1.202, 1.582, 20.318], [7.602, 4.782, 20.32], [4.405, 3.185, 20.325], [2.803, 6.387, 20.321]]}, "structure_relaxed_in_r2scan": {"lattice_angstrom": [[8.004, 0.0, 0.0], [0.0, 8.004, 0.0], [3.183, -2.427, 37.585]], "species": ["Si", "Si", "Si", "Si", "Si", "Si", "Si", "Si", "Si", "Si", "Hf", "Hf", "Hf", "Hf", "Hf", "P", "P", "P", "P", "P", "In", "In", "In", "In", "P", "P", "P", "P", "Ga", "Ga", "Ga", "Ga", "P", "P", "P", "P", "In", "In", "In", "In", "P", "P", "P", "P", "Ga", "Ga", "Ga", "Ga", "P", "P", "P", "P", "In", "In", "In", "In", "P", "P", "P", "P", "Ga", "Ga", "Ga", "Ga", "P", "P", "P", "P", "In", "In", "In", "In", "P", "P", "P", "P", "Ga", "Ga", "Ga", "Ga", "P", "P", "P", "P", "P", "Hf", "Hf", "Hf", "Hf", "Hf", "Si", "Si", "Si", "Si", "Si", "Si", "Si", "Si", "Si", "Si", "Hf", "Hf", "Hf", "Hf", "Hf", "Si", "Si", "Si", "Si", "Si", "Si", "Si", "Si", "Si", "Si", "Hf", "Hf", "Hf", "Hf", "Hf"], "cartesian_positions_angstrom": [[6.022, 8.01, -15.082], [2.019, 4.008, -15.075], [0.431, 7.217, -15.063], [3.609, 0.799, -15.062], [5.23, 5.601, -15.073], [6.814, 2.415, -15.071], [7.625, 4.807, -15.072], [4.419, 3.209, -15.071], [1.216, 1.607, -15.064], [2.825, 6.41, -15.064], [6.843, 6.431, -12.958], [5.202, 1.587, -12.956], [3.625, 4.807, -12.936], [0.416, 3.209, -12.935], [2.02, 8.009, -12.871], [1.261, 5.587, -12.059], [2.779, 2.428, -12.057], [7.527, 0.826, -12.022], [4.521, 7.19, -12.018], [6.02, 4.008, -11.827], [6.185, 2.032, -9.956], [5.822, 5.972, -9.952], [1.884, 6.558, -9.801], [2.127, 1.454, -9.805], [7.86, 6.084, -8.352], [4.15, 1.925, -8.347], [0.109, 2.073, -8.339], [3.896, 5.933, -8.333], [-0.046, 0.056, -7.02], [0.005, 4.068, -7.044], [4.051, 7.952, -7.018], [3.999, 3.938, -7.039], [6.005, 0.0, -5.678], [6.005, 4.002, -5.723], [2.001, 8.004, -5.741], [2.001, 4.003, -5.722], [6.003, 6.003, -4.164], [6.003, 2.001, -4.164], [2.001, 6.003, -4.164], [2.001, 2.001, -4.164], [8.004, 6.003, -2.616], [0.0, 2.001, -2.616], [4.002, 6.003, -2.616], [4.002, 2.001, -2.616], [0.0, 0.0, -1.308], [0.0, 4.002, -1.308], [4.002, 8.004, -1.308], [4.002, 4.002, -1.308], [6.003, 0.0, 0.0], [6.003, 4.002, 0.0], [2.001, 8.004, 0.0], [2.001, 4.002, 0.0], [6.003, 6.003, 1.549], [6.003, 2.001, 1.549], [2.001, 6.003, 1.549], [2.001, 2.001, 1.549], [8.004, 6.003, 3.098], [0.0, 2.001, 3.098], [4.002, 6.003, 3.098], [4.002, 2.001, 3.098], [0.0, 0.0, 4.406], [0.0, 4.002, 4.406], [4.002, 8.004, 4.406], [4.002, 4.002, 4.406], [6.003, -0.004, 5.717], [6.003, 3.998, 5.749], [2.001, 8.0, 5.746], [2.001, 3.997, 5.652], [1.87, 5.932, 7.237], [2.132, 2.062, 7.238], [5.836, 6.019, 7.297], [6.168, 1.976, 7.298], [7.875, 6.27, 8.785], [4.131, 1.716, 8.787], [3.816, 5.696, 8.846], [0.187, 2.288, 8.848], [0.671, 0.234, 10.009], [3.333, 7.747, 10.009], [7.934, 4.372, 10.158], [4.071, 3.613, 10.16], [6.002, 3.986, 11.716], [1.158, 5.466, 12.032], [2.843, 2.502, 12.034], [7.61, 0.721, 12.052], [4.395, 7.247, 12.052], [2.0, 7.986, 12.878], [6.783, 6.38, 12.921], [5.222, 1.587, 12.921], [3.57, 4.818, 12.965], [0.432, 3.149, 12.966], [7.591, 4.772, 15.056], [4.415, 3.194, 15.056], [6.002, 7.985, 15.06], [5.202, 5.588, 15.066], [6.804, 2.379, 15.065], [3.607, 0.789, 15.059], [0.395, 7.179, 15.06], [2.788, 6.397, 15.06], [1.213, 1.569, 15.06], [2.001, 3.983, 15.083], [6.004, 3.983, 17.204], [1.197, 5.59, 17.199], [7.605, 0.778, 17.2], [4.399, 7.189, 17.198], [2.804, 2.376, 17.196], [6.801, 6.387, 18.018], [2.002, 7.985, 18.027], [0.4, 3.182, 18.015], [5.205, 1.581, 18.022], [3.599, 4.784, 18.012], [5.2, 5.584, 19.551], [0.398, 7.184, 19.562], [6.806, 2.38, 19.559], [3.603, 0.782, 19.563], [2.001, 3.983, 19.556], [6.0, 7.984, 20.374], [1.201, 1.583, 20.368], [7.599, 4.784, 20.375], [4.406, 3.184, 20.371], [2.804, 6.382, 20.376]]}}], "notes_on_the_results": {"notes": ["in cell 1 the two interfaces together are rich in the semiconductor's anions, as the search could choose among a face's endings and add atoms; a real contact with fewer to draw on could have another barrier", "a negative interface energy may mean that the two crystals gain by reacting, or may come from where a free chemical potential was put in its range. The barrier is that of the arrangements found, and another search could give a different one", "the search could add or remove atoms at the chemical potentials given, as if from a reservoir, and the interface energy includes what that gained; had the two crystals been their only source, with pure elements left over or the alloy's proportions shifted, the same cells would give 0.32 J/m², or less if those elements reacted in turn", "along (001) this ordered alloy is a stack of pure planes, and the search tried only three of each face's four endings, so which parent compound's layer meets the contact, and a surplus of up to a plane, may come from that limit or from only a slight preference"]}, "run_times": ["structure search with the learned potential PET-MAD (120 atoms): 769 s on 16 vCPUs (AMD EPYC).", "r²SCAN relaxation in our DFT code (120 atoms): 78 s on 16 vCPUs (AMD EPYC).", "r²SCAN single point in our DFT code (120 atoms): 1,837 s on 16 vCPUs (Intel Xeon)."]}